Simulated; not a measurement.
{"formula": "Y4NiTeSe2", "space_group": "P2/m", "property": "magnetic ground state among collinear orders", "method": {"name": "r²SCAN+rVV10", "program": "dft", "known_error": "On metals of V to Ni other than oxides and halides in our tests, it told rightly whether a magnet has a net moment or is an antiferromagnet in 82 of 96, made strong magnets' net moments 14% too large on average, and gave moments to 13 of 22 that have no magnetic order. Its competing phases and elements may have used any of our builds. Put on one zero, their energies agreed within 0.13 meV per atom in nine of ten, but about one magnetic run in fifty ended in another state."}, "notes": ["The values leave out spin–orbit coupling."], "structure": {"cell": {"a": 7.206, "b": 4.011, "c": 7.255, "beta": 108.41}, "sites": [["Y", "2m", 0.2528, 0, 0.774], ["Y", "2n", 0.2295, 0.5, 0.2182], ["Ni", "1a", 0, 0, 0], ["Te", "1f", 0, 0.5, 0.5], ["Se", "1e", 0.5, 0.5, 0], ["Se", "1g", 0.5, 0, 0.5]], "relaxed_in": "r²SCAN+rVV10", "starting_structure": "a calculated one from the Alexandria database"}, "values": {"magnetic_order": "none", "kind_of_order_is_decided_in_this_method": true, "net_moment_μB_per_formula_unit": 0.0}, "ground_state": {"method": "r²SCAN+rVV10", "program": "dft", "energy_above_hull_meV_per_atom": 97}, "notes_on_the_results": {"notes": ["No lower state came from starting with parallel or opposed spins."]}}